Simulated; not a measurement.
{"material": "amorphous HfO₂", "defect": "interstitial Zn", "method": "These results are calculated by density functional theory, in the hybrid HSE06 unless a key names another functional. The film is modelled by 6 periodic cells, with no surface, which were chosen from 12 for a low energy and a wide gap. First the learned potential PET-MAD-S 1.6 quenched them from the melt at about 70 K/ps, with springs to keep hot anions from pairing. r²SCAN then aged each by keeping whichever of over 100 local disturbances lowered it, and r²SCAN+rVV10 relaxed it to zero stress. Plain r²SCAN then relaxed its atoms once more. Each site is a random hollow of a cell. The film only relaxes about the defect, and isn't melted or annealed with it, so an impurity that was there during growth may be bonded otherwise. The search can move the defect by a bond or more, and to another place at each charge. Our plane-wave PAW DFT code relaxed each charge at fixed volume and spin, first in r²SCAN (500 eV) from distorted starts and from the neighbouring charges' structures, and then in HSE06 (450 eV) from the best of those, at Γ. Spin–orbit coupling and zero-point motion are left out. Charged cells have Kumagai and Oba's correction, and vertical levels that of Gake et al., both in our own code, with the film's dielectric constants from perturbation theory in r²SCAN, at Γ in one to three of its cells.", "known_error": "In our tests, mostly on vacancies, H and main-group guests in oxides and nitrides, a site's thermodynamic level in HSE06 moved by 0.05 eV in VASP at the same structures (root mean square), by 0.2 in a cell four times as large, and by 0.2 with 60% more starts, which moved a mean of six sites by 0.1. Most hardly moved, and a few by 1 eV or more. Those starts moved HSE06's vertical levels by 0.4 eV, and formation energies in both HSE06 and r²SCAN by 0.2, apart from two sites in Si₃N₄. Where we compared them, HSE06's gaps of such cells lay from about 1.5 eV under measured ones (SiO₂ and AlN) to about 1 over (Nb₂O₅), so whether a level near an edge is in a real film's gap isn't settled.", "check_against_measurements": "In HSE06, eleven vertical levels in amorphous oxides were 0.9 eV from measured absorption, photoemission and detrapping energies (root mean square), which misses our bar of 0.6, though an absorption also has the attraction that these leave out. The error in a change was 1.2 eV, against 2.1 for predicting none. HSE06's thermodynamic levels in two silicate glasses failed against redox potentials in melts: under 80% of pairs were in order, and changes were worse than predicting none. A melt compensates each charge and these cells don't, and the errors follow the defect's charge, by about 1 eV for each unit.", "definitions": "A level is the Fermi level at which two relaxed charges are equal in energy, whatever barrier lies between them. A vertical level keeps the atoms of its first charge, and has no attraction between electron and hole. Each method's edges are its own highest filled and lowest empty levels of the same cell with nothing added. They can be tail states, and they and the film's own traps can lie on the miscoordinated atoms that a fast quench leaves. U is the level at which a charge gains an electron less that at which it loses one. It is given only at sites where every carrier is on or beside the defect, and the spin on the Zn changes in both steps with no bond between anions made or broken, so its mean needn't be the difference of the mean levels. A carrier counts as spread if under about half of it lies in a sphere of 15 atoms' volume. So small a cell can't hold a shallow, hydrogen-like state. A state with no unpaired electron is spin-restricted. Each method has its own state of each charge, which is the lowest that it found, except that one with a spread carrier has to be 0.7 eV lower to count, and one with a carrier trapped elsewhere 0.5 eV. Charges that weren't tried can be lower, as the film itself can trap further carriers. A bond is any contact within 0.45 Å of the covalent radii's sum that no third atom bridges at over 80°. Formation energies have the Fermi level at the method's own valence edge, and exchange atoms with hcp Zn. They leave out what the glass itself gained, where undoing the defect shows a gain. If the Zn held all the change, its formal valence would be the charge. An atom's spin or share is that in its Voronoi cell.", "charges_tried": ["+2", "+1", "0"], "site": "3 of 6", "place_angstrom": [8.92, 1.11, 7.96], "the_host_cells_atoms_by_number_of_bonds_in_r2scan": {"Hf": {"5": 1, "6": 13, "7": 21, "8": 1}, "O": {"2": 1, "3": 49, "4": 21, "5": 1}}, "structure_before_relaxing_made_from_the_r2scan_host": {"lattice_angstrom": [[10.938, -0.028, -0.03], [-0.025, 11.198, -0.152], [-0.032, -0.155, 10.97]], "positions_angstrom": {"Hf1": [6.68, 6.66, 3.52], "Hf2": [5.98, 1.16, 1.39], "Hf3": [10.53, 9.28, 6.73], "Hf4": [8.79, 0.35, 9.76], "Hf5": [5.12, 8.15, 1.07], "Hf6": [5.06, 5.29, 9.14], "Hf7": [2.03, 9.23, 1.51], "Hf8": [10.78, 1.2, 7.3], "Hf9": [0.88, 11.02, 4.26], "Hf10": [2.1, 4.07, 8.31], "Hf11": [7.64, 8.37, 9.2], "Hf12": [6.44, 10.15, 6.79], "Hf13": [2.28, 2.23, 1.56], "Hf14": [10.41, 8.07, 0.11], "Hf15": [1.04, 5.84, 5.53], "Hf16": [5.57, 2.1, 8.78], "Hf17": [10.15, 6.3, 8.27], "Hf18": [4.31, 5.18, 5.21], "Hf19": [4.87, 4.41, 1.29], "Hf20": [6.79, 6.37, 6.71], "Hf21": [10.22, 4.42, 2.96], "Hf22": [9.7, 7.99, 3.35], "Hf23": [2.2, 5.89, 10.92], "Hf24": [1.15, -0.02, 10.28], "Hf25": [4.48, 10.11, 9.85], "Hf26": [7.17, 3.62, 3.73], "Hf27": [3.73, 8.35, 4.34], "Hf28": [1.99, 2.65, 5.27], "Hf29": [8.8, 1.16, 4.87], "Hf30": [8.14, 5.59, 0.51], "Hf31": [3.17, 10.43, 6.83], "Hf32": [6.45, 10.24, 3.34], "Hf33": [9.12, 10.87, 1.59], "Hf34": [5.0, 1.33, 5.14], "Hf35": [8.44, 3.49, 8.12], "Hf36": [10.64, 3.07, 10.77], "O37": [4.13, 3.11, 4.81], "O38": [10.12, 0.3, 3.44], "O39": [2.72, 10.81, 8.86], "O40": [5.93, 8.7, 10.24], "O41": [3.45, 8.84, 10.97], "O42": [2.77, 8.72, 6.07], "O43": [6.44, 3.84, 8.11], "O44": [6.55, 6.6, 8.76], "O45": [6.88, 2.2, 5.1], "O46": [9.47, 10.98, 6.2], "O47": [2.85, 4.48, 1.15], "O48": [9.28, 4.02, 1.08], "O49": [10.67, 6.25, 3.95], "O50": [9.57, 6.83, 1.56], "O51": [7.49, 10.39, 8.51], "O52": [5.23, 0.78, 10.31], "O53": [7.72, 0.53, 11.42], "O54": [2.3, 9.81, 3.5], "O55": [0.19, 7.32, 6.65], "O56": [2.79, 6.46, 4.64], "O57": [10.61, 10.83, 8.56], "O58": [3.47, 7.97, 2.3], "O59": [5.57, 10.28, 1.34], "O60": [8.95, 9.64, -0.3], "O61": [5.37, 0.91, 7.2], "O62": [8.14, 7.46, 4.57], "O63": [7.1, 8.33, 7.02], "O64": [10.7, 9.17, 4.68], "O65": [1.09, 4.36, 10.06], "O66": [9.1, 3.02, 3.86], "O67": [0.47, 6.8, 9.77], "O68": [8.19, 9.33, 2.62], "O69": [4.89, 10.07, 5.2], "O70": [5.29, 7.09, 5.11], "O71": [1.27, 7.32, 1.15], "O72": [0.41, 4.92, 7.39], "O73": [1.51, 1.97, 10.61], "O74": [8.54, 5.43, 7.22], "O75": [4.37, 6.29, 0.14], "O76": [7.69, 0.67, 2.88], "O77": [10.01, 2.09, 9.04], "O78": [4.01, 3.38, 8.98], "O79": [9.32, 4.5, 9.63], "O80": [0.77, 4.07, 4.46], "O81": [5.13, 5.16, 3.13], "O82": [9.46, 8.28, 8.15], "O83": [4.26, 2.41, 1.27], "O84": [7.54, 1.86, 9.11], "O85": [6.68, 6.8, 1.4], "O86": [0.9, 9.48, -0.3], "O87": [7.26, 10.9, 5.1], "O88": [6.61, 5.03, 5.09], "O89": [9.15, 2.34, 6.62], "O90": [2.61, 4.49, 6.27], "O91": [5.66, 8.41, 3.12], "O92": [1.95, 1.58, 3.46], "O93": [3.05, 0.81, 5.67], "O94": [2.23, 11.33, 0.97], "O95": [5.2, 0.71, 3.31], "O96": [0.23, 1.56, 5.35], "O97": [3.02, 5.78, 8.99], "O98": [1.09, 10.68, 6.47], "O99": [4.92, 5.58, 7.08], "O100": [10.31, 0.84, 0.31], "O101": [0.56, 3.38, 1.78], "O102": [10.72, 9.29, 1.93], "O103": [6.3, 4.62, -0.23], "O104": [8.11, 5.24, 2.87], "O105": [4.79, 9.66, 7.92], "O106": [6.48, 3.09, 1.97], "O107": [8.74, 6.89, 10.13], "O108": [1.59, 2.31, 7.4], "Zn109": [8.92, 1.11, 7.96]}}, "gap_in_hse06_ev": 5.76, "gap_in_r2scan_ev": 4.62, "levels": [{"charges": "+2/+1", "above_valence_edge_in_hse06_ev": 4.26, "below_conduction_edge_in_hse06_ev": 1.5, "above_valence_edge_in_r2scan_ev": 3.32}, {"charges": "+1/0", "above_valence_edge_in_hse06_ev": 3.37, "below_conduction_edge_in_hse06_ev": 2.39, "above_valence_edge_in_r2scan_ev": 2.54}, {"charges": "+2/0", "above_valence_edge_in_hse06_ev": 3.81, "below_conduction_edge_in_hse06_ev": 1.94, "above_valence_edge_in_r2scan_ev": 2.93}], "vertical_levels": [{"from_charge": "+1", "to_charge": "+2", "above_valence_edge_in_hse06_ev": 2.28, "below_conduction_edge_in_hse06_ev": 3.48}, {"from_charge": "+1", "to_charge": "0", "above_valence_edge_in_hse06_ev": 4.62, "below_conduction_edge_in_hse06_ev": 1.13}, {"from_charge": "0", "to_charge": "+1", "above_valence_edge_in_hse06_ev": 2.08, "below_conduction_edge_in_hse06_ev": 3.67}], "u_by_charge_in_hse06_ev": {"+1": -0.89}, "states_in_hse06": [{"charge": "+2", "unpaired_electrons": 0, "lowest_of_the_charges_tried_at_fermi_levels": "below 3.81 eV", "formation_energy_in_r2scan_ev": -2.94, "correction_included_in_hse06_ev": 0.62, "bonds_of_the_added_Zn": "O at 1.86, O at 1.95, O at 2.05, O at 2.15, O at 2.25 Å", "other_minima": [{"uncorrected_energy_over_this_in_hse06_ev": 0.09, "unpaired_electrons": 0}], "unpaired_electrons_tried_in_either_method": [0], "starts": {"HSE06": 2, "r²SCAN": 11}, "largest_force_ev_per_angstrom": 0.031, "relaxed_positions_of_atoms_that_moved_over_0.15_angstrom": {"Hf16": [5.56, 2.2, 9.0], "Hf18": [4.2, 5.27, 5.08], "Hf26": [7.22, 3.6, 3.55], "Hf30": [8.34, 5.67, 0.61], "Hf34": [5.0, 1.13, 5.16], "O37": [4.26, 3.09, 5.08], "O61": [5.51, 1.03, 7.26], "O78": [3.97, 3.38, 8.54], "O85": [6.6, 6.56, 1.32], "O87": [7.11, 11.02, 5.09], "O99": [5.0, 5.45, 6.93], "O103": [5.73, 4.08, -0.57], "O106": [6.56, 3.14, 1.78], "Zn109": [5.99, 3.53, 6.27]}}, {"charge": "+1", "unpaired_electrons": 1, "carriers": "on or beside the defect", "formation_energy_in_r2scan_ev": 0.38, "correction_included_in_hse06_ev": 0.26, "bonds_of_the_added_Zn": "O at 1.91, O at 2.03, O at 2.04, O at 2.16 Å", "atoms_with_most_spin": [{"atom": "Zn109", "spin": 0.35}, {"atom": "Hf34", "spin": 0.12, "from_the_added_atom_angstrom": 2.8, "bonds": "O at 1.94, O at 2.03, O at 2.05, O at 2.17, O at 2.20, O at 2.49 Å"}], "other_minima": [{"uncorrected_energy_over_this_in_hse06_ev": 0.13, "unpaired_electrons": 1}], "unpaired_electrons_tried_in_either_method": [1], "starts": {"HSE06": 2, "r²SCAN": 25}, "largest_force_ev_per_angstrom": 0.043, "relaxed_positions_of_atoms_that_moved_over_0.15_angstrom": {"Hf18": [4.23, 5.19, 5.08], "Hf20": [6.89, 6.46, 6.58], "Hf26": [7.25, 3.54, 3.56], "O37": [3.95, 3.11, 4.56], "O43": [6.54, 3.83, 8.25], "O44": [6.52, 6.67, 8.62], "O61": [5.26, 0.79, 7.23], "O99": [5.06, 5.4, 6.96], "Zn109": [6.06, 3.56, 6.42]}}, {"charge": "0", "unpaired_electrons": 0, "carriers": "on or beside the defect", "lowest_of_the_charges_tried_at_fermi_levels": "above 3.81 eV", "formation_energy_in_r2scan_ev": 2.92, "bonds_of_the_added_Zn": "O at 1.93, O at 2.13, O at 2.16, Hf at 2.65 Å", "unpaired_electrons_tried_in_either_method": [0, 2], "starts": {"HSE06": 1, "r²SCAN": 44}, "largest_force_ev_per_angstrom": 0.029, "relaxed_positions_of_atoms_that_moved_over_0.15_angstrom": {"Hf34": [4.87, 1.53, 5.16], "O37": [3.81, 3.12, 4.37], "O43": [6.54, 3.89, 8.31], "O61": [5.22, 0.73, 7.21], "O92": [1.8, 1.51, 3.43], "Zn109": [5.83, 3.59, 6.53]}}]}